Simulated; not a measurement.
{"material": "amorphous Ge₀.₆Ti₀.₄O₂ on GaN", "family": "amorphous insulators on GaN and silicon carbide", "design": {"channel": "GaN", "host": "Ge", "guest": "Ti", "share": 0.4, "nitrogen": 0}, "what": "one periodic stack of amorphous Ge₀.₆Ti₀.₄O₂ and GaN(0001), with two interfaces", "formula": "Ga120Ti16Ge24H18N120O89", "method": "Quenched from the melt with the learned potential PET-MAD, and partly relaxed in r²SCAN with the channel's inner planes held. The barriers use this stack's line-up, HSE06 edges for the channel, and dielectric-dependent PBE0 edges for the vibrating glass. The channel is two mirrored halves, whose backs are capped with hydrogen and face each other across a gap.", "check_against_measurements": {"summary": "Barriers for holes were compared with 18 photoemission values from three groups, mostly of simple oxides on GaN. A change of insulator within one group's values was 0.63 eV off, against 1.03 eV for predicting no change, but among the metal oxides alone it was hardly better than predicting no change. Barriers for electrons failed the same check (1.6 eV off, no better than no change), and oxynitrides, the interface's own dipole and the other properties are unchecked.", "properties": {"barrier for holes": {"bar": "missed, with an error in a change of 0.63 eV, where 0.5 was allowed and predicting no change gives 1.03", "least_change_taken_as_resolved": "0.65 eV"}}, "failed": {"barrier for electrons": "an error in a change of 1.63 eV, against a bar of 0.50 and 1.60 for predicting no change"}}, "known_limit": "Against 12 measured cases on GaN and SiC, ten of this method's conduction edges were within about 0.8 eV, as often high as low. MgO's was about 3 eV too low, and that of an oxide of Al and Ti 1.5 eV too high. So a change in the barrier for electrons between insulators was no better than predicting none.", "caveats": ["By our own rule, a cell is partly crystallised if its cations' strongest Bragg peak is over half a perfect crystal's. Glassy ones have 0.15 to 0.4 of it, and some lie between.", "The hybrid's gaps of these glasses can miss those of real films by about 2 eV either way. Silica's is 9.9 eV against a measured 8.9 (Afanas'ev and Stesmans, 2000), and MgO's barriers on GaN are 2.3 eV for holes and 0.1 for electrons, against a measured 1.2 and 2.8 (Supardan and colleagues, 2019)."], "quench_ps": 14.1, "partly_crystallised": false, "strongest_bragg_peak_of_the_cations": 0.245, "barriers_ev": {"electrons": 1.354, "holes": 2.032}, "r2scan_gap_at_one_k_point_ev": 2.414, "largest_force_left_ev_angstrom": 0.062, "structure_from_learned_potential": {"lattice_angstrom": [[9.567, 5.524, 0.0], [-9.567, 5.524, 0.0], [0.0, 0.0, 48.758]], "sites_fractional": [["Ga", 0.0057, 0.4957, 0.5744], ["Ga", 0.1694, 0.8284, 0.5775], ["Ga", 0.9984, 0.0004, 0.5757], ["Ga", 0.1663, 0.3289, 0.574], ["Ga", 0.3336, 0.6629, 0.5742], ["Ga", 0.3296, 0.1628, 0.5752], ["Ga", 0.5054, 0.502, 0.5782], ["Ga", 0.6665, 0.8348, 0.5743], ["Ga", 0.5009, 0.9989, 0.5754], ["Ga", 0.6704, 0.3325, 0.5776], ["Ga", 0.8245, 0.6569, 0.5744], ["Ga", 0.8344, 0.1656, 0.5722], ["N", 0.1688, 0.6667, 0.5618], ["N", 0.3317, 0.9964, 0.5629], ["N", 0.1644, 0.1617, 0.561], ["N", 0.3347, 0.4968, 0.5624], ["N", 0.4999, 0.8325, 0.5617], ["N", 0.5012, 0.3321, 0.5646], ["N", 0.6634, 0.6682, 0.5614], ["N", 0.834, 0.9982, 0.561], ["N", 0.6654, 0.165, 0.562], ["N", 0.837, 0.4955, 0.5623], ["N", 0.9987, 0.8285, 0.5654], ["N", 0.0009, 0.3294, 0.5604], ["Ga", 0.1671, 0.667, 0.5222], ["Ga", 0.333, 0.9992, 0.5227], ["Ga", 0.1663, 0.1661, 0.5218], ["Ga", 0.334, 0.4996, 0.5226], ["Ga", 0.5002, 0.8335, 0.522], ["Ga", 0.5005, 0.3337, 0.5235], ["Ga", 0.6652, 0.6665, 0.522], ["Ga", 0.8336, 0.9995, 0.5216], ["Ga", 0.6659, 0.1666, 0.5222], ["Ga", 0.8336, 0.4984, 0.5224], ["Ga", 0.0003, 0.8327, 0.5232], ["Ga", 0.0006, 0.3332, 0.5213], ["N", 0.0, 0.5, 0.5091], ["N", 0.1667, 0.8333, 0.5091], ["N", 0.0, 0.0, 0.5091], ["N", 0.1667, 0.3333, 0.5091], ["N", 0.3333, 0.6667, 0.5091], ["N", 0.3333, 0.1667, 0.5091], ["N", 0.5, 0.5, 0.5091], ["N", 0.6667, 0.8333, 0.5091], ["N", 0.5, 0.0, 0.5091], ["N", 0.6667, 0.3333, 0.5091], ["N", 0.8333, 0.6667, 0.5091], ["N", 0.8333, 0.1667, 0.5091], ["Ga", 0.0, 0.5, 0.4689], ["Ga", 0.1667, 0.8333, 0.4689], ["Ga", 0.0, 0.0, 0.4689], ["Ga", 0.1667, 0.3333, 0.4689], ["Ga", 0.3333, 0.6667, 0.4689], ["Ga", 0.3333, 0.1667, 0.4689], ["Ga", 0.5, 0.5, 0.4689], ["Ga", 0.6667, 0.8333, 0.4689], ["Ga", 0.5, 0.0, 0.4689], ["Ga", 0.6667, 0.3333, 0.4689], ["Ga", 0.8333, 0.6667, 0.4689], ["Ga", 0.8333, 0.1667, 0.4689], ["N", 0.1667, 0.6667, 0.4558], ["N", 0.3333, 1.0, 0.4558], ["N", 0.1667, 0.1667, 0.4558], ["N", 0.3333, 0.5, 0.4558], ["N", 0.5, 0.8333, 0.4558], ["N", 0.5, 0.3333, 0.4558], ["N", 0.6667, 0.6667, 0.4558], ["N", 0.8333, 1.0, 0.4558], ["N", 0.6667, 0.1667, 0.4558], ["N", 0.8333, 0.5, 0.4558], ["N", 0.0, 0.8333, 0.4558], ["N", 1.0, 0.3333, 0.4558], ["Ga", 0.1667, 0.6667, 0.4156], ["Ga", 0.3333, 1.0, 0.4156], ["Ga", 0.1667, 0.1667, 0.4156], ["Ga", 0.3333, 0.5, 0.4156], ["Ga", 0.5, 0.8333, 0.4156], ["Ga", 0.5, 0.3333, 0.4156], ["Ga", 0.6667, 0.6667, 0.4156], ["Ga", 0.8333, 1.0, 0.4156], ["Ga", 0.6667, 0.1667, 0.4156], ["Ga", 0.8333, 0.5, 0.4156], ["Ga", 0.0, 0.8333, 0.4156], ["Ga", 1.0, 0.3333, 0.4156], ["N", 0.0, 0.5, 0.4025], ["N", 0.1667, 0.8333, 0.4025], ["N", 0.0, 0.0, 0.4025], ["N", 0.1667, 0.3333, 0.4025], ["N", 0.3333, 0.6667, 0.4025], ["N", 0.3333, 0.1667, 0.4025], ["N", 0.5, 0.5, 0.4025], ["N", 0.6667, 0.8333, 0.4025], ["N", 0.5, 0.0, 0.4025], ["N", 0.6667, 0.3333, 0.4025], ["N", 0.8333, 0.6667, 0.4025], ["N", 0.8333, 0.1667, 0.4025], ["Ga", 0.0, 0.5, 0.3624], ["Ga", 0.1667, 0.8333, 0.3624], ["Ga", 0.0, 0.0, 0.3624], ["Ga", 0.1667, 0.3333, 0.3624], ["Ga", 0.3333, 0.6667, 0.3624], ["Ga", 0.3333, 0.1667, 0.3624], ["Ga", 0.5, 0.5, 0.3624], ["Ga", 0.6667, 0.8333, 0.3624], ["Ga", 0.5, 0.0, 0.3624], ["Ga", 0.6667, 0.3333, 0.3624], ["Ga", 0.8333, 0.6667, 0.3624], ["Ga", 0.8333, 0.1667, 0.3624], ["N", 0.1667, 0.6667, 0.3493], ["N", 0.3333, 1.0, 0.3493], ["N", 0.1667, 0.1667, 0.3493], ["N", 0.3333, 0.5, 0.3493], ["N", 0.5, 0.8333, 0.3493], ["N", 0.5, 0.3333, 0.3493], ["N", 0.6667, 0.6667, 0.3493], ["N", 0.8333, 1.0, 0.3493], ["N", 0.6667, 0.1667, 0.3493], ["N", 0.8333, 0.5, 0.3493], ["N", 0.0, 0.8333, 0.3493], ["N", 1.0, 0.3333, 0.3493], ["H", 0.3333, 1.0, 0.3283], ["H", 0.1667, 0.1667, 0.3283], ["H", 0.3333, 0.5, 0.3283], ["H", 0.5, 0.8333, 0.3283], ["H", 0.6667, 0.6667, 0.3283], ["H", 0.6667, 0.1667, 0.3283], ["H", 0.8333, 0.5, 0.3283], ["H", 0.0, 0.8333, 0.3283], ["H", 1.0, 0.3333, 0.3283], ["Ga", 0.9985, 0.5052, 0.9989], ["Ga", 0.1691, 0.8415, 0.9993], ["Ga", 0.9991, 0.0029, 0.9979], ["Ga", 0.168, 0.338, 0.0016], ["Ga", 0.3303, 0.6698, 0.0005], ["Ga", 0.3372, 0.1691, 0.9982], ["Ga", 0.5083, 0.5196, 0.0011], ["Ga", 0.6539, 0.8199, 0.0001], ["Ga", 0.5037, 0.0001, 0.0013], ["Ga", 0.667, 0.3366, 0.999], ["Ga", 0.8402, 0.6793, 0.9999], ["Ga", 0.8284, 0.1667, 0.0016], ["N", 0.1628, 0.6708, 0.0129], ["N", 0.3386, 0.0041, 0.0132], ["N", 0.1691, 0.1702, 0.0122], ["N", 0.3337, 0.5032, 0.0131], ["N", 0.4961, 0.8293, 0.0147], ["N", 0.5014, 0.3434, 0.0109], ["N", 0.6757, 0.6709, 0.0159], ["N", 0.826, 0.9948, 0.0112], ["N", 0.6664, 0.1714, 0.0142], ["N", 0.8329, 0.5062, 0.012], ["N", 0.0054, 0.8437, 0.0137], ["N", 0.9996, 0.337, 0.0132], ["Ga", 0.1658, 0.6674, 0.0529], ["Ga", 0.3337, 0.0001, 0.053], ["Ga", 0.1671, 0.1664, 0.0526], ["Ga", 0.3336, 0.5007, 0.0534], ["Ga", 0.4998, 0.8326, 0.0539], ["Ga", 0.5002, 0.3345, 0.0522], ["Ga", 0.6684, 0.6674, 0.0545], ["Ga", 0.8324, 0.9983, 0.0524], ["Ga", 0.6665, 0.1674, 0.0537], ["Ga", 0.8332, 0.5012, 0.0525], ["Ga", 0.0009, 0.8349, 0.0531], ["Ga", 0.0, 0.3345, 0.0533], ["N", 0.0, 0.5, 0.0664], ["N", 0.1667, 0.8333, 0.0664], ["N", 0.0, 0.0, 0.0664], ["N", 0.1667, 0.3333, 0.0664], ["N", 0.3333, 0.6667, 0.0664], ["N", 0.3333, 0.1667, 0.0664], ["N", 0.5, 0.5, 0.0664], ["N", 0.6667, 0.8333, 0.0664], ["N", 0.5, 0.0, 0.0664], ["N", 0.6667, 0.3333, 0.0664], ["N", 0.8333, 0.6667, 0.0664], ["N", 0.8333, 0.1667, 0.0664], ["Ga", 0.0, 0.5, 0.1065], ["Ga", 0.1667, 0.8333, 0.1065], ["Ga", 0.0, 0.0, 0.1065], ["Ga", 0.1667, 0.3333, 0.1065], ["Ga", 0.3333, 0.6667, 0.1065], ["Ga", 0.3333, 0.1667, 0.1065], ["Ga", 0.5, 0.5, 0.1065], ["Ga", 0.6667, 0.8333, 0.1065], ["Ga", 0.5, 0.0, 0.1065], ["Ga", 0.6667, 0.3333, 0.1065], ["Ga", 0.8333, 0.6667, 0.1065], ["Ga", 0.8333, 0.1667, 0.1065], ["N", 0.1667, 0.6667, 0.1197], ["N", 0.3333, 1.0, 0.1197], ["N", 0.1667, 0.1667, 0.1197], ["N", 0.3333, 0.5, 0.1197], ["N", 0.5, 0.8333, 0.1197], ["N", 0.5, 0.3333, 0.1197], ["N", 0.6667, 0.6667, 0.1197], ["N", 0.8333, 1.0, 0.1197], ["N", 0.6667, 0.1667, 0.1197], ["N", 0.8333, 0.5, 0.1197], ["N", 0.0, 0.8333, 0.1197], ["N", 1.0, 0.3333, 0.1197], ["Ga", 0.1667, 0.6667, 0.1598], ["Ga", 0.3333, 1.0, 0.1598], ["Ga", 0.1667, 0.1667, 0.1598], ["Ga", 0.3333, 0.5, 0.1598], ["Ga", 0.5, 0.8333, 0.1598], ["Ga", 0.5, 0.3333, 0.1598], ["Ga", 0.6667, 0.6667, 0.1598], ["Ga", 0.8333, 1.0, 0.1598], ["Ga", 0.6667, 0.1667, 0.1598], ["Ga", 0.8333, 0.5, 0.1598], ["Ga", 0.0, 0.8333, 0.1598], ["Ga", 1.0, 0.3333, 0.1598], ["N", 0.0, 0.5, 0.1729], ["N", 0.1667, 0.8333, 0.1729], ["N", 0.0, 0.0, 0.1729], ["N", 0.1667, 0.3333, 0.1729], ["N", 0.3333, 0.6667, 0.1729], ["N", 0.3333, 0.1667, 0.1729], ["N", 0.5, 0.5, 0.1729], ["N", 0.6667, 0.8333, 0.1729], ["N", 0.5, 0.0, 0.1729], ["N", 0.6667, 0.3333, 0.1729], ["N", 0.8333, 0.6667, 0.1729], ["N", 0.8333, 0.1667, 0.1729], ["Ga", 0.0, 0.5, 0.2131], ["Ga", 0.1667, 0.8333, 0.2131], ["Ga", 0.0, 0.0, 0.2131], ["Ga", 0.1667, 0.3333, 0.2131], ["Ga", 0.3333, 0.6667, 0.2131], ["Ga", 0.3333, 0.1667, 0.2131], ["Ga", 0.5, 0.5, 0.2131], ["Ga", 0.6667, 0.8333, 0.2131], ["Ga", 0.5, 0.0, 0.2131], ["Ga", 0.6667, 0.3333, 0.2131], ["Ga", 0.8333, 0.6667, 0.2131], ["Ga", 0.8333, 0.1667, 0.2131], ["N", 0.1667, 0.6667, 0.2262], ["N", 0.3333, 1.0, 0.2262], ["N", 0.1667, 0.1667, 0.2262], ["N", 0.3333, 0.5, 0.2262], ["N", 0.5, 0.8333, 0.2262], ["N", 0.5, 0.3333, 0.2262], ["N", 0.6667, 0.6667, 0.2262], ["N", 0.8333, 1.0, 0.2262], ["N", 0.6667, 0.1667, 0.2262], ["N", 0.8333, 0.5, 0.2262], ["N", 0.0, 0.8333, 0.2262], ["N", 1.0, 0.3333, 0.2262], ["H", 0.3333, 1.0, 0.2471], ["H", 0.1667, 0.1667, 0.2471], ["H", 0.3333, 0.5, 0.2471], ["H", 0.5, 0.8333, 0.2471], ["H", 0.6667, 0.6667, 0.2471], ["H", 0.6667, 0.1667, 0.2471], ["H", 0.8333, 0.5, 0.2471], ["H", 0.0, 0.8333, 0.2471], ["H", 1.0, 0.3333, 0.2471], ["Ti", 0.1538, 0.1245, 0.6355], ["O", 0.4698, 0.7785, 0.6553], ["Ti", 0.7691, 0.2733, 0.9381], ["O", 0.0557, 0.9015, 0.8652], ["O", 0.2851, 0.1926, 0.7549], ["O", 0.7538, 0.7809, 0.7642], ["O", 0.4965, 0.9701, 0.7007], ["O", 0.0814, 0.1587, 0.8772], ["O", 0.0542, 0.5616, 0.7354], ["O", 0.9092, 0.6795, 0.7603], ["O", 0.6542, 0.1205, 0.9187], ["O", 0.9128, 0.6984, 0.6392], ["Ge", 0.3694, 0.3077, 0.7832], ["O", 0.8461, 0.4127, 0.9124], ["O", 0.8425, 0.9313, 0.6656], ["Ti", 0.4842, 0.3387, 0.6733], ["Ti", 0.0929, 0.7903, 0.6505], ["Ge", 0.0633, 0.0061, 0.8927], ["O", 0.0388, 0.5345, 0.7986], ["Ge", 0.268, 0.0053, 0.9418], ["O", 0.662, 0.4451, 0.6608], ["O", 0.1996, 0.27, 0.712], ["O", 0.5504, 0.826, 0.9216], ["O", 0.5, 0.1347, 0.7444], ["O", 0.9766, 0.2761, 0.8129], ["Ge", 0.8602, 0.755, 0.9304], ["O", 0.0438, 0.4883, 0.6102], ["Ge", 0.9895, 0.5568, 0.9274], ["O", 0.016, 0.9511, 0.7338], ["O", 0.6844, 0.6495, 0.9202], ["O", 0.7602, 0.2436, 0.7105], ["O", 0.1961, 0.8064, 0.6158], ["Ge", 0.3866, 0.1782, 0.7289], ["Ge", 0.675, 0.1798, 0.7419], ["O", 0.4862, 0.2602, 0.7959], ["O", 0.6187, 0.6697, 0.8133], ["Ge", 0.0669, 0.376, 0.6323], ["O", 0.8368, 0.1621, 0.6106], ["O", 0.1534, 0.8672, 0.9627], ["O", 0.0947, 0.4321, 0.8589], ["Ge", 0.3947, 0.0233, 0.6823], ["O", 0.1433, 0.2964, 0.6111], ["O", 0.7074, 0.5543, 0.6037], ["O", 0.3073, 0.8751, 0.6607], ["Ge", 0.4646, 0.6184, 0.7953], ["O", 0.1534, 0.3589, 0.9612], ["O", 0.2241, 0.4939, 0.6511], ["Ti", 0.7719, 0.6831, 0.7952], ["O", 0.2019, 0.7919, 0.7739], ["O", 0.9733, 0.4934, 0.9612], ["O", 0.0692, 0.6687, 0.6798], ["Ge", 0.2344, 0.5255, 0.9412], ["O", 0.0479, 0.2265, 0.6575], ["Ge", 0.6679, 0.3305, 0.7957], ["O", 0.4444, 0.4825, 0.7729], ["O", 0.9784, 0.703, 0.9188], ["Ti", 0.043, 0.6298, 0.7679], ["O", 0.4912, 0.1766, 0.6645], ["Ti", 0.154, 0.5444, 0.8269], ["Ti", 0.2869, 0.8746, 0.806], ["Ge", 0.7348, 0.7792, 0.6834], ["O", 0.2978, 0.6629, 0.9637], ["O", 0.6104, 0.7856, 0.7042], ["O", 0.7106, 0.2608, 0.8236], ["O", 0.3074, 0.5472, 0.8134], ["Ti", 0.0552, 0.1307, 0.732], ["O", 0.2124, 0.9809, 0.8161], ["O", 0.0222, 0.0652, 0.9614], ["Ge", 0.0024, 0.1976, 0.9485], ["O", 0.2353, 0.7343, 0.8312], ["O", 0.562, 0.9745, 0.968], ["O", 0.3602, 0.1557, 0.9616], ["O", 0.4899, 0.331, 0.7101], ["Ge", 0.8043, 0.1732, 0.8263], ["O", 0.5522, 0.6669, 0.9718], ["Ge", 0.0584, 0.1869, 0.8003], ["O", 0.8353, 0.1662, 0.8612], ["Ti", 0.0026, 0.2683, 0.878], ["O", 0.6751, 0.3132, 0.9621], ["O", 0.4877, 0.7671, 0.7779], ["O", 0.0609, 0.3982, 0.6949], ["O", 0.4982, 0.9882, 0.6133], ["O", 0.9069, 0.3535, 0.6522], ["O", 0.2883, 0.2458, 0.6614], ["Ge", 0.8702, 0.787, 0.7394], ["O", 0.736, 0.0991, 0.6581], ["Ge", 0.1142, 0.5752, 0.7021], ["O", 0.9853, 0.037, 0.8203], ["O", 0.0232, 0.1767, 0.7655], ["Ge", 0.7544, 0.2284, 0.6335], ["O", 0.4169, 0.4858, 0.6745], ["O", 0.3652, 0.9419, 0.9244], ["O", 0.3596, 0.6843, 0.6122], ["Ge", 0.5262, 0.9629, 0.9331], ["O", 0.2851, 0.0414, 0.706], ["O", 0.6897, 0.8623, 0.6122], ["Ti", 0.5424, 0.6686, 0.9337], ["O", 0.2057, 0.0596, 0.914], ["O", 0.7244, 0.0088, 0.8102], ["Ge", 0.593, 0.9457, 0.785], ["Ge", 0.7341, 0.585, 0.6384], ["O", 0.14, 0.5548, 0.9159], ["O", 0.2723, 0.1295, 0.6112], ["Ge", 0.3739, 0.8359, 0.629], ["Ti", 0.4614, 0.7956, 0.6931], ["O", 0.9751, 0.2482, 0.9166], ["O", 0.9764, 0.0128, 0.614], ["O", 0.7347, 0.5067, 0.799], ["O", 0.8157, 0.7183, 0.7059], ["O", 0.4712, 0.9864, 0.7987], ["Ti", 0.4236, 0.5887, 0.6418], ["O", 0.8485, 0.7579, 0.9659], ["O", 0.6708, 0.295, 0.6149], ["O", 0.9252, 0.7694, 0.8162], ["O", 0.6732, 0.03, 0.7541], ["O", 0.2972, 0.6545, 0.7049], ["Ti", 0.8169, 0.9949, 0.6326], ["Ti", 0.2185, 0.3552, 0.6796], ["O", 0.1173, 0.9608, 0.6549], ["O", 0.3723, 0.5182, 0.9254], ["O", 0.6505, 0.673, 0.6537], ["O", 0.9159, 0.1202, 0.7101], ["O", 0.9111, 0.9121, 0.9125], ["Ti", 0.8814, 0.2276, 0.6874], ["Ge", 0.0487, 0.9276, 0.8303], ["O", 0.8529, 0.1918, 0.9636], ["O", 0.2374, 0.269, 0.8068], ["O", 0.4548, 0.5033, 0.615], ["O", 0.7528, 0.3136, 0.7665]]}, "structure_after_r2scan": {"lattice_angstrom": [[9.567, 5.524, 0.0], [-9.567, 5.524, 0.0], [0.0, 0.0, 48.758]], "sites_fractional": [["Ga", 0.0058, 0.4941, 0.5748], ["Ga", 0.1687, 0.8264, 0.5776], ["Ga", 0.9979, 0.9984, 0.5757], ["Ga", 0.1658, 0.3269, 0.5743], ["Ga", 0.3338, 0.6611, 0.5744], ["Ga", 0.3293, 0.161, 0.5753], ["Ga", 0.5042, 0.4999, 0.5781], ["Ga", 0.6666, 0.8332, 0.5744], ["Ga", 0.5004, 0.9972, 0.5756], ["Ga", 0.6702, 0.3309, 0.5778], ["Ga", 0.8236, 0.6545, 0.5746], ["Ga", 0.8341, 0.1641, 0.5724], ["N", 0.1687, 0.6649, 0.562], ["N", 0.3313, 0.9946, 0.563], ["N", 0.1642, 0.16, 0.5612], ["N", 0.3342, 0.495, 0.5625], ["N", 0.4998, 0.8311, 0.5619], ["N", 0.501, 0.3304, 0.5647], ["N", 0.6631, 0.6663, 0.5615], ["N", 0.8339, 0.997, 0.5612], ["N", 0.665, 0.1633, 0.5622], ["N", 0.837, 0.4939, 0.5625], ["N", 0.9981, 0.8266, 0.5656], ["N", 0.0009, 0.3279, 0.5606], ["Ga", 0.167, 0.6668, 0.5223], ["Ga", 0.333, 0.999, 0.5227], ["Ga", 0.1662, 0.166, 0.5219], ["Ga", 0.3339, 0.4994, 0.5225], ["Ga", 0.5002, 0.8334, 0.5221], ["Ga", 0.5005, 0.3336, 0.5234], ["Ga", 0.6652, 0.6664, 0.522], ["Ga", 0.8335, 0.9994, 0.5216], ["Ga", 0.6658, 0.1664, 0.5223], ["Ga", 0.8337, 0.4983, 0.5225], ["Ga", 0.0002, 0.8325, 0.5233], ["Ga", 0.0006, 0.3331, 0.5214], ["N", 0.0, 0.5, 0.5091], ["N", 0.1667, 0.8333, 0.5091], ["N", 0.0, 0.0, 0.5091], ["N", 0.1667, 0.3333, 0.5091], ["N", 0.3333, 0.6667, 0.5091], ["N", 0.3333, 0.1667, 0.5091], ["N", 0.5, 0.5, 0.5091], ["N", 0.6667, 0.8333, 0.5091], ["N", 0.5, 0.0, 0.5091], ["N", 0.6667, 0.3333, 0.5091], ["N", 0.8333, 0.6667, 0.5091], ["N", 0.8333, 0.1667, 0.5091], ["Ga", 0.0, 0.5, 0.4689], ["Ga", 0.1667, 0.8333, 0.4689], ["Ga", 0.0, 0.0, 0.4689], ["Ga", 0.1667, 0.3333, 0.4689], ["Ga", 0.3333, 0.6667, 0.4689], ["Ga", 0.3333, 0.1667, 0.4689], ["Ga", 0.5, 0.5, 0.4689], ["Ga", 0.6667, 0.8333, 0.4689], ["Ga", 0.5, 0.0, 0.4689], ["Ga", 0.6667, 0.3333, 0.4689], ["Ga", 0.8333, 0.6667, 0.4689], ["Ga", 0.8333, 0.1667, 0.4689], ["N", 0.1667, 0.6667, 0.4558], ["N", 0.3333, 1.0, 0.4558], ["N", 0.1667, 0.1667, 0.4558], ["N", 0.3333, 0.5, 0.4558], ["N", 0.5, 0.8333, 0.4558], ["N", 0.5, 0.3333, 0.4558], ["N", 0.6667, 0.6667, 0.4558], ["N", 0.8333, 1.0, 0.4558], ["N", 0.6667, 0.1667, 0.4558], ["N", 0.8333, 0.5, 0.4558], ["N", 0.0, 0.8333, 0.4558], ["N", 1.0, 0.3333, 0.4558], ["Ga", 0.1667, 0.6667, 0.4156], ["Ga", 0.3333, 1.0, 0.4156], ["Ga", 0.1667, 0.1667, 0.4156], ["Ga", 0.3333, 0.5, 0.4156], ["Ga", 0.5, 0.8333, 0.4156], ["Ga", 0.5, 0.3333, 0.4156], ["Ga", 0.6667, 0.6667, 0.4156], ["Ga", 0.8333, 1.0, 0.4156], ["Ga", 0.6667, 0.1667, 0.4156], ["Ga", 0.8333, 0.5, 0.4156], ["Ga", 0.0, 0.8333, 0.4156], ["Ga", 1.0, 0.3333, 0.4156], ["N", 0.0, 0.5, 0.4025], ["N", 0.1667, 0.8333, 0.4025], ["N", 0.0, 0.0, 0.4025], ["N", 0.1667, 0.3333, 0.4025], ["N", 0.3333, 0.6667, 0.4025], ["N", 0.3333, 0.1667, 0.4025], ["N", 0.5, 0.5, 0.4025], ["N", 0.6667, 0.8333, 0.4025], ["N", 0.5, 0.0, 0.4025], ["N", 0.6667, 0.3333, 0.4025], ["N", 0.8333, 0.6667, 0.4025], ["N", 0.8333, 0.1667, 0.4025], ["Ga", 0.0, 0.5, 0.3624], ["Ga", 0.1667, 0.8333, 0.3624], ["Ga", 0.0, 0.0, 0.3624], ["Ga", 0.1667, 0.3333, 0.3624], ["Ga", 0.3333, 0.6667, 0.3624], ["Ga", 0.3333, 0.1667, 0.3624], ["Ga", 0.5, 0.5, 0.3624], ["Ga", 0.6667, 0.8333, 0.3624], ["Ga", 0.5, 0.0, 0.3624], ["Ga", 0.6667, 0.3333, 0.3624], ["Ga", 0.8333, 0.6667, 0.3624], ["Ga", 0.8333, 0.1667, 0.3624], ["N", 0.1667, 0.6667, 0.3493], ["N", 0.3333, 1.0, 0.3493], ["N", 0.1667, 0.1667, 0.3493], ["N", 0.3333, 0.5, 0.3493], ["N", 0.5, 0.8333, 0.3493], ["N", 0.5, 0.3333, 0.3493], ["N", 0.6667, 0.6667, 0.3493], ["N", 0.8333, 1.0, 0.3493], ["N", 0.6667, 0.1667, 0.3493], ["N", 0.8333, 0.5, 0.3493], ["N", 0.0, 0.8333, 0.3493], ["N", 1.0, 0.3333, 0.3493], ["H", 0.3333, 1.0, 0.3283], ["H", 0.1667, 0.1667, 0.3283], ["H", 0.3333, 0.5, 0.3283], ["H", 0.5, 0.8333, 0.3283], ["H", 0.6667, 0.6667, 0.3283], ["H", 0.6667, 0.1667, 0.3283], ["H", 0.8333, 0.5, 0.3283], ["H", 0.0, 0.8333, 0.3283], ["H", 1.0, 0.3333, 0.3283], ["Ga", 0.998, 0.5061, 0.9994], ["Ga", 0.1684, 0.8418, 0.9993], ["Ga", 0.9991, 0.0034, 0.9978], ["Ga", 0.1678, 0.3389, 0.0016], ["Ga", 0.3299, 0.6704, 0.0006], ["Ga", 0.3363, 0.169, 0.9981], ["Ga", 0.5078, 0.5197, 0.0011], ["Ga", 0.6545, 0.8204, 0.9999], ["Ga", 0.5043, 0.0006, 0.0013], ["Ga", 0.6662, 0.3375, 0.9994], ["Ga", 0.8397, 0.6803, 0.0], ["Ga", 0.8285, 0.1676, 0.0009], ["N", 0.163, 0.6717, 0.013], ["N", 0.3388, 0.0045, 0.013], ["N", 0.169, 0.171, 0.0122], ["N", 0.3335, 0.504, 0.0131], ["N", 0.4968, 0.83, 0.0145], ["N", 0.5, 0.343, 0.0111], ["N", 0.675, 0.6715, 0.0159], ["N", 0.8262, 0.9962, 0.011], ["N", 0.6674, 0.1725, 0.014], ["N", 0.8323, 0.5072, 0.0122], ["N", 0.0052, 0.8442, 0.0137], ["N", 0.9991, 0.3372, 0.013], ["Ga", 0.1658, 0.6677, 0.0529], ["Ga", 0.3338, 0.0001, 0.0529], ["Ga", 0.1671, 0.1665, 0.0526], ["Ga", 0.3335, 0.5007, 0.0535], ["Ga", 0.4998, 0.8327, 0.0538], ["Ga", 0.4998, 0.3344, 0.0523], ["Ga", 0.6684, 0.6675, 0.0545], ["Ga", 0.8323, 0.9985, 0.0523], ["Ga", 0.6668, 0.1675, 0.0535], ["Ga", 0.8331, 0.5014, 0.0526], ["Ga", 0.0008, 0.835, 0.0531], ["Ga", 0.9997, 0.3343, 0.0532], ["N", 0.0, 0.5, 0.0664], ["N", 0.1667, 0.8333, 0.0664], ["N", 0.0, 0.0, 0.0664], ["N", 0.1667, 0.3333, 0.0664], ["N", 0.3333, 0.6667, 0.0664], ["N", 0.3333, 0.1667, 0.0664], ["N", 0.5, 0.5, 0.0664], ["N", 0.6667, 0.8333, 0.0664], ["N", 0.5, 0.0, 0.0664], ["N", 0.6667, 0.3333, 0.0664], ["N", 0.8333, 0.6667, 0.0664], ["N", 0.8333, 0.1667, 0.0664], ["Ga", 0.0, 0.5, 0.1065], ["Ga", 0.1667, 0.8333, 0.1065], ["Ga", 0.0, 0.0, 0.1065], ["Ga", 0.1667, 0.3333, 0.1065], ["Ga", 0.3333, 0.6667, 0.1065], ["Ga", 0.3333, 0.1667, 0.1065], ["Ga", 0.5, 0.5, 0.1065], ["Ga", 0.6667, 0.8333, 0.1065], ["Ga", 0.5, 0.0, 0.1065], ["Ga", 0.6667, 0.3333, 0.1065], ["Ga", 0.8333, 0.6667, 0.1065], ["Ga", 0.8333, 0.1667, 0.1065], ["N", 0.1667, 0.6667, 0.1197], ["N", 0.3333, 1.0, 0.1197], ["N", 0.1667, 0.1667, 0.1197], ["N", 0.3333, 0.5, 0.1197], ["N", 0.5, 0.8333, 0.1197], ["N", 0.5, 0.3333, 0.1197], ["N", 0.6667, 0.6667, 0.1197], ["N", 0.8333, 1.0, 0.1197], ["N", 0.6667, 0.1667, 0.1197], ["N", 0.8333, 0.5, 0.1197], ["N", 0.0, 0.8333, 0.1197], ["N", 1.0, 0.3333, 0.1197], ["Ga", 0.1667, 0.6667, 0.1598], ["Ga", 0.3333, 1.0, 0.1598], ["Ga", 0.1667, 0.1667, 0.1598], ["Ga", 0.3333, 0.5, 0.1598], ["Ga", 0.5, 0.8333, 0.1598], ["Ga", 0.5, 0.3333, 0.1598], ["Ga", 0.6667, 0.6667, 0.1598], ["Ga", 0.8333, 1.0, 0.1598], ["Ga", 0.6667, 0.1667, 0.1598], ["Ga", 0.8333, 0.5, 0.1598], ["Ga", 0.0, 0.8333, 0.1598], ["Ga", 1.0, 0.3333, 0.1598], ["N", 0.0, 0.5, 0.1729], ["N", 0.1667, 0.8333, 0.1729], ["N", 0.0, 0.0, 0.1729], ["N", 0.1667, 0.3333, 0.1729], ["N", 0.3333, 0.6667, 0.1729], ["N", 0.3333, 0.1667, 0.1729], ["N", 0.5, 0.5, 0.1729], ["N", 0.6667, 0.8333, 0.1729], ["N", 0.5, 0.0, 0.1729], ["N", 0.6667, 0.3333, 0.1729], ["N", 0.8333, 0.6667, 0.1729], ["N", 0.8333, 0.1667, 0.1729], ["Ga", 0.0, 0.5, 0.2131], ["Ga", 0.1667, 0.8333, 0.2131], ["Ga", 0.0, 0.0, 0.2131], ["Ga", 0.1667, 0.3333, 0.2131], ["Ga", 0.3333, 0.6667, 0.2131], ["Ga", 0.3333, 0.1667, 0.2131], ["Ga", 0.5, 0.5, 0.2131], ["Ga", 0.6667, 0.8333, 0.2131], ["Ga", 0.5, 0.0, 0.2131], ["Ga", 0.6667, 0.3333, 0.2131], ["Ga", 0.8333, 0.6667, 0.2131], ["Ga", 0.8333, 0.1667, 0.2131], ["N", 0.1667, 0.6667, 0.2262], ["N", 0.3333, 1.0, 0.2262], ["N", 0.1667, 0.1667, 0.2262], ["N", 0.3333, 0.5, 0.2262], ["N", 0.5, 0.8333, 0.2262], ["N", 0.5, 0.3333, 0.2262], ["N", 0.6667, 0.6667, 0.2262], ["N", 0.8333, 1.0, 0.2262], ["N", 0.6667, 0.1667, 0.2262], ["N", 0.8333, 0.5, 0.2262], ["N", 0.0, 0.8333, 0.2262], ["N", 1.0, 0.3333, 0.2262], ["H", 0.3333, 1.0, 0.2471], ["H", 0.1667, 0.1667, 0.2471], ["H", 0.3333, 0.5, 0.2471], ["H", 0.5, 0.8333, 0.2471], ["H", 0.6667, 0.6667, 0.2471], ["H", 0.6667, 0.1667, 0.2471], ["H", 0.8333, 0.5, 0.2471], ["H", 0.0, 0.8333, 0.2471], ["H", 1.0, 0.3333, 0.2471], ["Ti", 0.154, 0.1197, 0.6356], ["O", 0.4697, 0.7737, 0.6555], ["Ti", 0.7608, 0.2719, 0.9385], ["O", 0.0431, 0.8826, 0.8654], ["O", 0.2852, 0.1829, 0.7558], ["O", 0.7573, 0.7674, 0.7654], ["O", 0.497, 0.9669, 0.7009], ["O", 0.0814, 0.1452, 0.874], ["O", 0.0643, 0.5577, 0.7367], ["O", 0.9176, 0.6724, 0.7599], ["O", 0.6497, 0.1206, 0.9183], ["O", 0.9124, 0.6942, 0.64], ["Ge", 0.3679, 0.2915, 0.7848], ["O", 0.8469, 0.4099, 0.9131], ["O", 0.8428, 0.9268, 0.6658], ["Ti", 0.4834, 0.3335, 0.6737], ["Ti", 0.0925, 0.7851, 0.651], ["Ge", 0.0605, 0.9968, 0.8918], ["O", 0.05, 0.5188, 0.7988], ["Ge", 0.2645, 0.0032, 0.9417], ["O", 0.661, 0.4398, 0.661], ["O", 0.1992, 0.2627, 0.7127], ["O", 0.5525, 0.8276, 0.9221], ["O", 0.499, 0.1278, 0.7453], ["O", 0.9784, 0.2534, 0.8164], ["Ge", 0.8576, 0.7551, 0.9306], ["O", 0.0409, 0.4831, 0.6107], ["Ge", 0.9879, 0.557, 0.9281], ["O", 0.0168, 0.9458, 0.7349], ["O", 0.6831, 0.6481, 0.9201], ["O", 0.7577, 0.2317, 0.7113], ["O", 0.1945, 0.803, 0.6162], ["Ge", 0.3855, 0.1704, 0.7294], ["Ge", 0.6693, 0.159, 0.7421], ["O", 0.4852, 0.2457, 0.7981], ["O", 0.6302, 0.6543, 0.8143], ["Ge", 0.0669, 0.3723, 0.6326], ["O", 0.8363, 0.1575, 0.6109], ["O", 0.1496, 0.8661, 0.9628], ["O", 0.097, 0.4262, 0.8596], ["Ge", 0.3932, 0.0177, 0.6824], ["O", 0.1438, 0.294, 0.6114], ["O", 0.7078, 0.5521, 0.6041], ["O", 0.3066, 0.8682, 0.6612], ["Ge", 0.4725, 0.6039, 0.7977], ["O", 0.154, 0.3624, 0.9613], ["O", 0.2231, 0.4885, 0.6518], ["Ti", 0.7807, 0.6673, 0.7952], ["O", 0.2073, 0.7853, 0.7751], ["O", 0.974, 0.4985, 0.9619], ["O", 0.0686, 0.6632, 0.6806], ["Ge", 0.2347, 0.5281, 0.9411], ["O", 0.0472, 0.2207, 0.6578], ["Ge", 0.6658, 0.3103, 0.7963], ["O", 0.4443, 0.467, 0.7749], ["O", 0.9738, 0.7011, 0.9189], ["Ti", 0.0508, 0.6219, 0.7694], ["O", 0.4887, 0.1705, 0.6646], ["Ti", 0.1642, 0.5372, 0.8281], ["Ti", 0.2932, 0.8651, 0.8074], ["Ge", 0.7362, 0.7754, 0.6838], ["O", 0.3023, 0.6658, 0.9636], ["O", 0.6108, 0.7811, 0.7043], ["O", 0.7131, 0.2506, 0.8252], ["O", 0.3191, 0.5338, 0.817], ["Ti", 0.0524, 0.1246, 0.7324], ["O", 0.2189, 0.9699, 0.8185], ["O", 0.0213, 0.0674, 0.9615], ["Ge", 0.0057, 0.2011, 0.948], ["O", 0.2443, 0.7258, 0.8326], ["O", 0.566, 0.9817, 0.9678], ["O", 0.3544, 0.1547, 0.9613], ["O", 0.4877, 0.3231, 0.7104], ["Ge", 0.8018, 0.158, 0.8278], ["O", 0.5518, 0.6645, 0.9714], ["Ge", 0.0543, 0.1658, 0.8006], ["O", 0.8301, 0.1522, 0.8629], ["Ti", 0.0055, 0.2569, 0.8768], ["O", 0.6697, 0.3154, 0.9624], ["O", 0.489, 0.7502, 0.7804], ["O", 0.0583, 0.3916, 0.6957], ["O", 0.4969, 0.9833, 0.6136], ["O", 0.9065, 0.3463, 0.6528], ["O", 0.2861, 0.2386, 0.6621], ["Ge", 0.8739, 0.7791, 0.74], ["O", 0.7345, 0.0936, 0.6585], ["Ge", 0.1153, 0.57, 0.7026], ["O", 0.9773, 0.0023, 0.8161], ["O", 0.0223, 0.1725, 0.7659], ["Ge", 0.7537, 0.223, 0.6338], ["O", 0.4146, 0.4782, 0.6748], ["O", 0.3623, 0.9383, 0.925], ["O", 0.3569, 0.6791, 0.6124], ["Ge", 0.5249, 0.9623, 0.9332], ["O", 0.2835, 0.0335, 0.7065], ["O", 0.6898, 0.8573, 0.6124], ["Ti", 0.5409, 0.667, 0.9335], ["O", 0.2036, 0.0533, 0.913], ["O", 0.7265, 0.997, 0.8104], ["Ge", 0.5941, 0.9302, 0.7854], ["Ge", 0.7339, 0.5805, 0.6388], ["O", 0.14, 0.56, 0.9164], ["O", 0.2735, 0.1273, 0.6114], ["Ge", 0.3723, 0.8306, 0.6292], ["Ti", 0.4621, 0.7924, 0.6933], ["O", 0.9932, 0.248, 0.915], ["O", 0.9769, 0.0098, 0.6141], ["O", 0.7394, 0.4889, 0.7962], ["O", 0.8171, 0.7141, 0.7063], ["O", 0.4768, 0.9772, 0.7993], ["Ti", 0.4228, 0.5836, 0.6423], ["O", 0.8459, 0.76, 0.9661], ["O", 0.673, 0.2923, 0.6151], ["O", 0.9377, 0.7427, 0.8162], ["O", 0.6606, 0.0033, 0.753], ["O", 0.2982, 0.6479, 0.7046], ["Ti", 0.817, 0.9901, 0.6327], ["Ti", 0.2163, 0.3472, 0.68], ["O", 0.1187, 0.9565, 0.655], ["O", 0.3701, 0.5186, 0.9248], ["O", 0.6502, 0.6674, 0.6545], ["O", 0.9143, 0.1104, 0.71], ["O", 0.9101, 0.9122, 0.9125], ["Ti", 0.8801, 0.2202, 0.6878], ["Ge", 0.0486, 0.9066, 0.8302], ["O", 0.8554, 0.1975, 0.9624], ["O", 0.2325, 0.2475, 0.8079], ["O", 0.4544, 0.5003, 0.6152], ["O", 0.7507, 0.2809, 0.7687]]}, "definitions": "The barrier for holes is the channel's valence edge less the insulator's, and that for electrons is the insulator's conduction edge less the channel's. By our own rule, the glass's valence edge passes over one filled level for every 20 anions, which in oxides usually puts it 0.2 to 0.7 eV under the highest, and with nitrogen can put it further. Its conduction edge passes over up to as many empty levels that are spread over fewer than ten atoms.", "run_times": ["r²SCAN and HSE06 on the channel's crystal (4 atoms): 11 s on 16 vCPUs (Intel Xeon).", "melt, quench and vibrations of the glass with PET-MAD, 6 runs (111 atoms): 1,982 to 6,441 s each on 4 vCPUs (AMD EPYC).", "r²SCAN relaxation of the glass in the DFT code, 6 runs (111 atoms): 263 to 466 s each on 16 vCPUs (Intel Xeon).", "levels of the glass in the DFT code, once with HSE06 and twice with dielectric-dependent PBE0, 6 runs (111 atoms): 652 to 843 s each on 16 vCPUs (Intel Xeon).", "melt and quench of the insulator on the channel with PET-MAD, 10 runs (297 atoms): 1,392 to 2,674 s each on 16 vCPUs (AMD EPYC).", "r²SCAN relaxation of the stack in the DFT code, 10 runs (387 atoms): 371 to 1,513 s each on 16 vCPUs (AMD EPYC, Intel Xeon)."]}